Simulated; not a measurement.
{"formula": "GaP3O9", "space_group": "P2_1/c", "property": "electric field gradients and quadrupole couplings", "method": {"name": "r²SCAN", "program": "dft", "known_error": "In our tests on 74 crystals, 83 quadrupole couplings of various elements lay typically 10% from the measured ones, and within 25% four times in five, though small ones can be far off."}, "notes": ["The gradients are for atoms at rest. Vzz is the tensor's principal value of largest size. A coupling is the size of eQVzz/h, for the isotope's tabulated quadrupole moment Q (Stone, IAEA, INDC(NDS)-0833, 2021). A site's number counts its element's sites in the structure's order.", "The remaining notes are on the crystal's structure and ground state.", "The gap in r²SCAN is typically 20 to 30% too narrow, by our tests."], "structure": {"cell": {"a": 6.204, "b": 15.243, "c": 8.303, "beta": 105.77}, "sites": [["Ga", "4e", 0.1179, 0.1377, 0.3779], ["P", "4e", 0.149, 0.0444, 0.7208], ["P", "4e", 0.2043, 0.1615, 0.0171], ["P", "4e", 0.413, 0.613, 0.207], ["O", "4e", 0.055, 0.0111, 0.34], ["O", "4e", 0.0635, 0.1535, 0.1356], ["O", "4e", 0.1609, 0.0748, 0.9057], ["O", "4e", 0.1745, 0.1221, 0.6188], ["O", "4e", 0.1801, 0.2385, 0.9052], ["O", "4e", 0.1967, 0.6599, 0.1425], ["O", "4e", 0.3702, 0.5142, 0.2545], ["O", "4e", 0.432, 0.1123, 0.4016], ["O", "4e", 0.4641, 0.1531, 0.1141]], "relaxed_in": "r²SCAN", "starting_structure": "a calculated one from the Materials Cloud three-dimensional crystals database, as copied in the data set Massive Atomic Diversity"}, "values": {"sites": {"Ga": {"Vzz_1e21_V_per_m2": -0.93, "asymmetry": 0.47, "Vzz_axis": "at 75° to its shortest bond (to O)", "isotope": "69Ga", "quadrupole_coupling_size_MHz": 3.84, "highest_NQR_line_MHz": 1.99}, "P1": {"Vzz_1e21_V_per_m2": -6.53, "asymmetry": 0.52}, "P2": {"Vzz_1e21_V_per_m2": -6.86, "asymmetry": 0.57}, "P3": {"Vzz_1e21_V_per_m2": -7.24, "asymmetry": 0.44}, "O1": {"Vzz_1e21_V_per_m2": 10.0, "asymmetry": 0.31, "isotope": "17O", "quadrupole_coupling_size_MHz": 6.21, "highest_NQR_line_MHz": 1.83}, "O2": {"Vzz_1e21_V_per_m2": 10.1, "asymmetry": 0.32, "isotope": "17O", "quadrupole_coupling_size_MHz": 6.27, "highest_NQR_line_MHz": 1.84}, "O3": {"Vzz_1e21_V_per_m2": 14.4, "asymmetry": 0.24, "isotope": "17O", "quadrupole_coupling_size_MHz": 8.89, "highest_NQR_line_MHz": 2.64}, "O4": {"Vzz_1e21_V_per_m2": 10.1, "asymmetry": 0.32, "isotope": "17O", "quadrupole_coupling_size_MHz": 6.26, "highest_NQR_line_MHz": 1.84}, "O5": {"Vzz_1e21_V_per_m2": 10.9, "asymmetry": 0.12, "isotope": "17O", "quadrupole_coupling_size_MHz": 6.72, "highest_NQR_line_MHz": 2.01}, "O6": {"Vzz_1e21_V_per_m2": 10.2, "asymmetry": 0.26, "isotope": "17O", "quadrupole_coupling_size_MHz": 6.33, "highest_NQR_line_MHz": 1.88}, "O7": {"Vzz_1e21_V_per_m2": 13.7, "asymmetry": 0.38, "isotope": "17O", "quadrupole_coupling_size_MHz": 8.47, "highest_NQR_line_MHz": 2.47}, "O8": {"Vzz_1e21_V_per_m2": 10.2, "asymmetry": 0.27, "isotope": "17O", "quadrupole_coupling_size_MHz": 6.33, "highest_NQR_line_MHz": 1.87}, "O9": {"Vzz_1e21_V_per_m2": 13.5, "asymmetry": 0.35, "isotope": "17O", "quadrupole_coupling_size_MHz": 8.34, "highest_NQR_line_MHz": 2.45}}}, "ground_state": {"method": "r²SCAN", "program": "dft", "energy_above_hull_meV_per_atom": 0, "magnetic_order": "none"}, "notes_on_the_results": {"notes": ["By Löwdin's projections, Ga's p orbital along the axis of Vzz holds 0.40 electrons, and the two across it 0.40 each on average. These counts move charge from anions to cations, so they compare only between sites with like neighbours, and to about 0.03 electron. In our tests an imbalance of under 0.2 electron followed the gradient poorly."]}, "run_times": {"this_property": ["r²SCAN single point with electric field gradients (52 atoms, 60 k-points): 18 s on 16 vCPUs (AMD EPYC).", "r²SCAN single point (52 atoms, 60 k-points): 33 s on 16 vCPUs (AMD EPYC).", "Together these used 14 vCPU-minutes."]}}